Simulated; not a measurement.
{"formula": "BaSrAg10", "space_group": "Pmmm", "property": "optical response and colour of a metal", "method": {"name": "r²SCAN", "program": "dft", "known_error": "In our tests on 21 metals, its reflectance near 633 nm missed the measured one by 4 percentage points in the median, but by 19 to 28 in copper, TiN and AuAl₂, and in an earlier test by 38 in VN."}, "notes": ["The spectrum is that of independent particles, without local fields or spin–orbit coupling. The free electrons' damping isn't calculated, but taken as 0.1 eV. The transitions between bands are smeared by 0.1 eV, and their lifetimes, which would smooth peaks and dips, are left out.", "A reflectance is a flat surface's at normal incidence, and the colour is that of its mirror reflection in daylight. They and ε are means over polarisations. The film is free-standing and has that mean ε, and the sunlight is AM1.5G. The sphere is far smaller than the wavelength, and a value for a range is a mean over photon energy.", "r²SCAN puts the filled d bands of Ag too high, so any transitions from them begin too low, in a true metal by some tenths of an eV.", "The lowest plasmon is taken as the first energy at which ε₁ rises through zero with an ε₂ under 2, or under 5 if that zero is sharp. The strongest peak of energy loss can lie far higher."], "values": {"unscreened_plasma_energy_of_free_electrons_eV": 5.3, "least_unscreened_plasma_energy_over_polarisations_eV": 4.17, "polarisation_of_plasmon_and_onset": "along a", "lowest_plasmon_eV": 3.39, "interband_onset_eV": null, "width_of_clear_window_above_plasmon_eV": 0.01, "reflectance_percent": {"450 nm": 70, "550 nm": 76, "633 nm": 78, "650 nm": 79}, "permittivity_at_633_nm": {"ε1": -13, "ε2": 7.4}, "interband_ε2": {"0.5 eV": 53, "0.75 eV": 28, "1 eV": 21, "1.25 eV": 16, "1.5 eV": 14, "2 eV": 6.7, "3 eV": 2.1, "5 eV": 4.5}, "plasmonic_quality_−ε1/ε2_at_633_nm": 1.7, "colour_CIELAB": {"L*": 90, "a*": 0, "b*": 5, "C*": 5}, "sunlight_absorbed_by_an_opaque_piece_percent": 24, "daylight_through_a_10_nm_film_percent": 49, "width_of_hyperbolic_range_eV": 0.0, "absorption_of_a_small_sphere_in_water_um2_per_um3": {"400 to 700 nm": 55, "700 to 1350 nm": 3.6}, "mean_interband_ε2_from_800_to_2500_nm": 23}, "structure": {"cell": {"a": 4.613, "b": 5.768, "c": 9.981}, "sites": [["Ba", "1a", 0, 0, 0], ["Sr", "1g", 0, 0.5, 0.5], ["Ag", "1d", 0.5, 0, 0.5], ["Ag", "1f", 0.5, 0.5, 0], ["Ag", "2q", 0, 0, 0.3383], ["Ag", "2r", 0, 0.5, 0.1721], ["Ag", "4v", 0.5, 0.2524, 0.2545]], "relaxed_in": "r²SCAN", "starting_structure": "a calculated one from the Alexandria database"}, "ground_state": {"method": "r²SCAN", "program": "dft", "energy_above_hull_meV_per_atom": 0, "magnetic_order": "none"}, "notes_on_the_results": {"notes": ["The free electrons' plasma energy is 5.30 eV (6.9 along a, 4.2 along b and 4.3 along c). The plasmon is given for light polarised along a, where the crystal conducts best. With the transitions between bands, the lowest plasmon lies at 3.39 eV, where that polarisation's ε₁ rises through zero and ε₂, with the free electrons' part, is 1.1. By axis, the lowest plasmons are: 3.39 eV along a, 3.37 eV along b and 3.38 eV along c.", "Up to 8 eV, the mean ε₂ of the transitions between bands has a local peak of 4.7 at 4.4 eV. For light polarised along a, the ε₂ of the transitions between bands is already over 1 at 0.3 eV, the lowest energy that is looked at, so no onset is given. But it falls under 1 higher up. Counting only energies below 5 eV, it stays there longest from 2.59 eV, and that stretch ends at 3.40 eV. It stays under 1 from the plasmon up to 3.40 eV, which is a clear window of 0.01 eV, less than the transitions are smeared by.", "At 633 nm, by axis, ε is −15 + 2.5i along a, −11 + 9.8i along b and −12 + 10i along c. Depending on the polarisation, it reflects 92% along a, 71% along b and 71% along c, a contrast of 21 points.", "Between 0.5 and 5 eV, a small sphere of it in water absorbs with its most prominent peak at 2.98 eV, where its cross-section for each volume is 181 μm² per μm³ and ε is −3.4 + 0.95i for the polarisation that absorbs most. The sphere's plasmon needs ε₁ near −3.5 and a small ε₂.", "From 3.76 eV to 4.16 eV, ε₁ is negative for one polarisation and positive for another, and that is the widest of several such stretches. But to count as hyperbolic it has to be larger in size than ε₂ in both, and no such range is 0.05 eV wide. Within that stretch it comes nearest at 3.93 eV, where ε is −0.83 + 3.5i along a, 0.87 + 3.7i along b and 0.88 + 3.7i along c."]}, "run_times": {"this_property": ["r²SCAN single point with independent-particle optics (12 atoms, 252 k-points, 126-point k-mesh for the optics, 192 bands, k·p interpolation between the k-points): 5.1 min on 4 vCPUs (Intel Xeon)."]}}